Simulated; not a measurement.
{"formula": "Sr3B2N4", "space_group": "Pm-3m", "property": "relaxed structure and formation energy", "method": {"name": "r²SCAN", "program": "dft", "known_error": "On compounds other than oxides and halides in our tests, it missed measured formation enthalpies by 0.06 eV per atom and volumes by 1.6% on average. Its competing phases and elements may have used one too. Put on one zero, their energies agreed within 0.13 meV per atom in nine of ten, but about one magnetic run in fifty ended in another state."}, "notes": ["A learned potential took the relaxation's first steps, and DFT finished it. No distortion of lower symmetry was looked for, except any that an order of spins or orbitals brings, so the crystal may be unstable against one.", "The hull is built from a list of measured and predicted phases of these elements, in the same method. Most of those were relaxed by a learned potential and then loosely by DFT, which in a few left the potential's cell as it was.", "A label such as Sr1 counts that element's sites, in the structure's order.", "The formation energy is relative to fcc Sr (ferromagnetic in r²SCAN, unlike the real metal; the moments lower that metal by about 8 meV per Sr atom), α-rhombohedral B and N₂ molecules.", "The relaxed crystal is itself among the listed phases, one from the Materials Project.", "The gap in r²SCAN is typically 20 to 30% too narrow, by our tests."], "caution": "Some of these results are doubtful; see the notes after them.", "structure": {"cell": {"a": 7.635}, "sites": [["Sr", "1a", 0, 0, 0], ["Sr", "8g", 0.263, 0.263, 0.263], ["B", "3c", 0, 0.5, 0.5], ["B", "3d", 0.5, 0, 0], ["N", "6e", 0.325, 0, 0], ["N", "6f", 0.1753, 0.5, 0.5]], "relaxed_in": "r²SCAN", "before_relaxation": {"source": "a calculated one from the Materials Project", "space_group": "Pm-3m", "cell": {"a": 7.647}, "sites": [["Sr", "1a", 0, 0, 0], ["Sr", "8g", 0.263, 0.263, 0.263], ["B", "3c", 0, 0.5, 0.5], ["B", "3d", 0.5, 0, 0], ["N", "6e", 0.3253, 0, 0], ["N", "6f", 0.175, 0.5, 0.5]]}}, "values": {"formation_energy_eV_per_atom": -1.281, "energy_above_hull_meV_per_atom": 7, "cohesive_energy_eV_per_atom": 5.38, "band_gap_eV": 2.42, "density_g_per_cm3": 3.81, "volume_Å3_per_atom": 16.48, "magnetic_order": "none", "dimensions_of_bonding": 3, "is_polar": false, "nearest_neighbours_Å": {"B–N": 1.34, "Sr–N": 2.48}, "neighbours": {"Sr1": "6 N at 2.48 Å [SrN₆ octahedron]", "Sr2": "6 N (3 at 2.64 and 3 at 2.88 Å) [SrN₆ octahedron, angles 75 to 101°]", "B1": "2 N at 1.34 Å (180° apart)", "B2": "2 N at 1.34 Å (180° apart)", "N1": "1 B at 1.34 Å and 5 Sr (1 at 2.48 and 4 at 2.88 Å)", "N2": "1 B at 1.34 Å and 4 Sr at 2.64 Å"}, "shortest_distances_of_other_pairs_Å": {"Sr–Sr": 3.48}, "lowest_mixture_of_other_formulas": [{"formula": "Sr3BN3", "space_group": "P4/mmm", "share_of_atoms": 0.778, "formation_energy_eV_per_atom": -1.109, "structure_is_by_analogy": true}, {"formula": "BN", "space_group": "P6_3/mmc", "share_of_atoms": 0.222, "formation_energy_eV_per_atom": -1.379, "structure_is_from": "the Materials Project"}], "energy_above_that_mixture_meV_per_atom": -112}, "measured": ["Measured on Sr3B2N4 (α, cubic, Im-3m): density 3.8 g/cm³ (calculated from X-ray cell)."], "notes_on_the_results": {"notes": ["Through its 6 N, Sr1 shares faces with 8 Sr. Through its 6 N, Sr2 shares a face with 1 Sr, edges with 6 Sr, and corners with 6 Sr (Sr–N–Sr 151 to 161°). That count leaves out B.", "The crystal lies 7 meV per atom above another structure of this formula, one from OQMD in space group P2_12_12_1. That structure has a formation energy of −1.288 eV per atom and 16.3 Å³ per atom, and is listed with 36 atoms in its primitive cell. On its own mesh of k-points, that structure's gap is 3.3 eV in r²SCAN.", "No moments survive from a start with parallel spins.", "Whether the band gap is direct is left open, since the calculated cell is nearly 2 copies of a smaller one, whose bands it folds together."]}, "run_times": {"relaxation_and_ground_state": ["The learned potential PET-MAD, first guess at the structure, which DFT may not use (27 atoms): 18 s on 4 vCPUs (AMD EPYC).", "r²SCAN single point, 2 runs (27 atoms): 12 s (3×3×3 k-mesh, spin-polarised) and 14 s (5×5×5 k-mesh) on 4 vCPUs (AMD EPYC).", "r²SCAN relaxation (27 atoms, 3×3×3 k-mesh, 4 steps): 9 s on 4 vCPUs (AMD EPYC).", "r²SCAN single point with band energies, 2 runs (27 atoms, 3×3×3 k-mesh): 9 s (bands at 2 k-points) and 14 s (bands at 14 k-points) on 4 vCPUs (AMD EPYC).", "Together these used 5.1 vCPU-minutes."]}}